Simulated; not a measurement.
{"formula": "BaAuAlGe2", "space_group": "I4mm", "property": "orbital make-up of the electronic states", "method": {"name": "r²SCAN, with Löwdin's projections of the states", "program": "our DFT code", "known_error": "In our tests on 61 crystals, our DFT code and VASP agreed within 0.05 eV on a centre and 1 point on a share nine times in ten, but another choice of orbitals often changes a share by 10 to 60% of itself, and typically moves a centre by 0.1 eV, or by 0.3 for an early metal's d and 0.7 for a metal's p."}, "notes": ["Our DFT code projects the states on free atoms' orbitals, made orthogonal by Löwdin's method, and our own script averages over energy, so counts and shares are approximate.", "A shell's centre is the mean energy of the middle 80% of its filled states, over all its element's atoms, and its marks are the means around their 10% and 90% points. Its count includes its share of the bonds, so a formally empty shell has one too.", "Energies are from the Fermi level, and states are counted down to −12 eV, or −17 for Ba 5p, Al 3p, Ge 4s and Ge 4p. A shell may have gaps between its marks, so its centre is a mean and needn't be a level. Weight in a distant band can pull a mark far out, and the centre too.", "Densities of states are of both spins, and are converged to about 5%, except beside narrow peaks and in dips. Those at the Fermi level are averaged over about 0.1 eV, so beside a steep edge they take in its tail.", "The rest of the states lies in shells that aren't named, such as most elements' outer s, or in no orbital, as between the atoms. Most metals' empty p shells aren't projected on, so their neighbours' counts and shares take in part of that weight.", "The empty d shell of Ba is projected on for the shares, and not for the counts.", "The d shell of Ba is wide enough to take in part of the neighbours' states, so its weight at the Fermi level can be too high.", "These states are calculated without spin–orbit coupling, which would split Au 5d and Ba 5p."], "values": {"filled_shells": {"Ba 5p": {"electrons_per_atom": 6.0, "centre_eV": -13.42, "lower_mark_eV": -13.6, "upper_mark_eV": -12.1}, "Au 5d": {"electrons_per_atom": 9.6, "centre_eV": -5.05, "lower_mark_eV": -6.0, "upper_mark_eV": -3.7}, "Al 3p": {"electrons_per_atom": 2.3, "centre_eV": -3.6, "lower_mark_eV": -10.2, "upper_mark_eV": -0.6}, "Ge 4s": {"electrons_per_atom": 1.6, "centre_eV": -8.14, "lower_mark_eV": -10.4, "upper_mark_eV": -2.6}, "Ge 4p": {"electrons_per_atom": 3.0, "centre_eV": -2.88, "lower_mark_eV": -7.1, "upper_mark_eV": -0.6}}, "states_at_the_fermi_level_per_eV_per_atom": 0.3, "mean_states_per_eV_per_atom_in_ranges_from_the_fermi_level": {"−1.5 to 0 eV": 0.46, "−0.3 to 0 eV": 0.38, "0 to 0.3 eV": 0.32, "0 to 1.5 eV": 0.28}, "shares_at_the_fermi_level_percent": {"Ge 4p": 48, "Ba 5d": 16, "Al 3p": 14, "Au 5d": 6, "Ge 4s": 6, "the rest": 9}, "states_at_the_fermi_level_per_eV_per_atom_of_its_element": {"Ba 5d": 0.24, "Au 5d": 0.097, "Al 3p": 0.22, "Ge 4s": 0.045, "Ge 4p": 0.36}}, "structure": {"cell": {"a": 4.662, "c": 10.445}, "sites": [["Ba", "2a", 0, 0, 0], ["Au", "2a", 0, 0, 0.3758], ["Al", "2a", 0, 0, 0.6232], ["Ge", "4b", 0, 0.5, 0.2502]], "relaxed_in": "r²SCAN", "starting_structure": "a calculated one from the Open Quantum Materials Database"}, "ground_state": {"method": "r²SCAN", "program": "our DFT code", "energy_above_hull_meV_per_atom": 79, "magnetic_order": "none"}, "notes_on_the_results": {"notes": ["Within 1.5 eV of the Fermi level the density of states, per eV and atom and averaged over about 0.1 eV, is highest (0.63) at −1.20 eV. Within 1.5 eV of the Fermi level it is lowest (0.24) at +0.60 eV."]}, "run_times": {"this_property": ["Our DFT code, r²SCAN single point with density of states, 2 runs (5 atoms, 8×8×8 k-mesh, 16×16×16 k-mesh for the density of states): 53 s each on 4 vCPUs (AMD EPYC).", "Of these, the runs added for the analysis of the shells (methods run: r²SCAN) used 3.5 vCPU-minutes.", "Of these, the runs added for the analysis of the Fermi level (methods run: r²SCAN) used 3.5 vCPU-minutes.", "A calculation may also rest on runs that weren't added for it."]}}